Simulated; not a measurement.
{"formula": "RbCaF3", "space_group": "Pm-3m", "property": "relaxed structure and ground state", "method": {"name": "r²SCAN0", "program": "dft", "in_general": "The crystal is relaxed with density functional theory in a plane-wave PAW code, using r²SCAN0, a hybrid of r²SCAN with a quarter of exact exchange, with spin. DFT starts from a learned potential's guess (PET-MAD or PET-OMat) where that lies near the starting structure, and from the starting structure too where the guess goes far. A few collinear magnetic orders are tried wherever a moment survives, and the relaxation keeps the starting symmetry unless such an order lowers it. All this is at 0 K, for perfectly ordered crystals, without zero-point energy, spin–orbit coupling, a Hubbard U or long-range dispersion forces. Here r²SCAN relaxes each crystal first and searches its magnetic orders. r²SCAN0 then relaxes it again on a coarser k-mesh, and its energy is corrected to the usual mesh by the change that r²SCAN shows between the two. In HSE06, where we tested it, that leaves an error of about 2 meV per atom in an insulator, and up to 20 in a metal. Where both functionals give a crystal no moments and a gap of over 0.15 eV, and r²SCAN shows that the coarser mesh displaces its structure, that is corrected in the same way."}, "structure": {"cell": {"a": 4.434}, "sites": [["Rb", "1a", 0, 0, 0], ["Ca", "1b", 0.5, 0.5, 0.5], ["F", "3c", 0, 0.5, 0.5]], "relaxed_in": "r²SCAN0", "starting_structure": "a measured one from the Crystallography Open Database", "before_relaxation": {"space_group": "Pm-3m", "cell": {"a": 4.445}, "sites": [["Rb", "1a", 0, 0, 0], ["Ca", "1b", 0.5, 0.5, 0.5], ["F", "3c", 0, 0.5, 0.5]]}}, "values": {"volume_Å3_per_atom": 17.44, "density_g_per_cm3": 3.48, "formation_energy_eV_per_atom": -3.782, "band_gap_eV": 10.01, "least_direct_gap_eV": 10.13, "magnetic_order": "none"}, "measured": ["Measured at an unlisted temperature: a = 4.445 Å (Journal of Physics C 14, 1713, 1981; COD 1530112). The relaxed volume is 0.7% smaller."], "notes_on_the_results": {"notes": ["Relaxed RbCaF₃: space group Pm-3m, 5 atoms in the primitive cell, 17.44 Å³ per atom, 3.48 g/cm³", "Neighbours: Rb has 12 F at 3.14 Å [RbF₁₂ cuboctahedron]. Ca has 6 F at 2.22 Å [CaF₆ octahedron]. F has 2 Ca at 2.22 Å (180° apart) and 4 Rb at 3.14 Å. The shortest Rb–Ca distance is 3.84 Å.", "Formation energy: −3.782 eV per atom, from bcc Rb (space group Im-3m), fcc Ca (space group Fm-3m) and F₂ molecules.", "Magnetism: no moments.", "r²SCAN had relaxed the crystal to 17.62 Å³ per atom.", "Band gap (r²SCAN0): 10.01 eV, indirect, from R to Γ. The least direct gap is 10.13 eV, at Γ. On this structure r²SCAN's gap is 7.50 eV, and its least direct gap is 7.62 eV."]}, "run_times": {"this_calculation": ["r²SCAN single point, 4 runs (5 atoms): from 4 s (32 k-points) to 5 s (500 k-points) on 4 vCPUs, summing to 19 s.", "r²SCAN relaxation (5 atoms, 5×5×5 k-mesh, 4 steps): 5 s on 4 vCPUs (AMD EPYC).", "r²SCAN0 relaxation (5 atoms, 32 k-points, 4 steps): 16 s on 16 vCPUs (Intel Xeon).", "r²SCAN single point with band energies, 2 runs (5 atoms, 5×5×5 k-mesh): 3 s (bands at 4 k-points) and 5 s (bands at 49 k-points) on 4 vCPUs (Intel Xeon).", "r²SCAN0 single point (5 atoms, 54 k-points): 4 s on 16 vCPUs (AMD EPYC).", "Together these used 7.5 vCPU-minutes."]}}